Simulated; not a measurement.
{"material": "amorphous B₅₅C₃₃N₁₂ at 3.109 g/cm³", "family": "covalent amorphous films", "design": {"base": "B", "second": "C", "second_percent": 33, "third": "N", "third_percent": 12, "fourth": null, "fourth_percent": 0, "packing": 103}, "nominal_atomic_percent": {"B": 55.0, "C": 33.0, "N": 12.0}, "method": "One cell of this glass, which learned potentials quenched from the melt and DFT then relaxed. One cell's values scatter about the glass's. Springs hindered gas molecules from forming while it was hot, and where there is Si they also hinder any O from bonding to C or H. The density is an input. So fast a quench leaves far more dangling bonds than a real film has, and the composition may really crystallise or unmix. VASP then calculated the cells in r²SCAN+rVV10 at one k-point, without spin. A cell counts as relaxed if no force is over 0.15 eV/Å. A learned potential proposes how the ions follow a strain or a field, and directions in which it slides are pinned. That can leave one cell's modulus a fifth too high. The moduli are Voigt's averages, an upper bound. Neighbours are counted within 0.4 Å of the sum of their covalent radii but not across four-membered rings, and their means are over the atoms other than hydrogen. The mean bond length averages each kind of bond's median, and leaves out bonds to hydrogen. The formation energy is from the elements' crystals and molecules, whose runs had their own cutoff and k-meshes, with no correction. The electrons' responses are plain r²SCAN's. The spectrum is of independent electrons on a finer mesh, with the empty bands raised by HSE06's shift. The index is at 633 nm, from ε∞ in a finite field, with that spectrum's dispersion. A defect's absorption can pull a cell's index below √ε∞.", "check_against_measurements": {"summary": "Against measurements on deposited films, at their measured densities, this method's mean error, and its root-mean-square error in a change, were: Young's modulus 15% high and 31% (9 cases, and 4 with no value); index 31% high and 76% (10 cases, and 7 with no value); dielectric constant κ 4% low and 23% (13 cases, and 1 with no value). Over amorphous materials of all sorts, they were 1% high and 2% for 50 bond lengths, and 1% high and 13% for 53 coordination numbers. The index did no better than predicting no change. No formation energy or thermal conductivity was compared.", "properties": {"Young's modulus": {"bar": "missed, with an error in a change of 31%, against a bar of 22% and 143% for predicting no change", "least_change_taken_as_resolved": "37%"}, "dielectric constant κ": {"bar": "missed, with an error in a change of 23%, against a bar of 15% and 40% for predicting no change", "least_change_taken_as_resolved": "27%"}, "mean bond length": {"bar": "missed, with an error in a change of 2.7% among films, against a bar of 2% and 22% for predicting no change", "least_change_taken_as_resolved": "4%"}, "mean coordination number": {"bar": "missed, with an error in a change of 13% (15% among films), against a bar of 10% and 69% for predicting no change", "least_change_taken_as_resolved": "17%"}}, "failed": {"refractive index": "an error in a change of 76%, against a bar of 3.5% and 18% for predicting no change"}}, "atoms_in_the_cell": {"B": 56, "C": 34, "N": 12}, "density_g_per_cm3": 3.109, "youngs_modulus_gpa": 592.218, "mean_coordination": 4.51, "mean_bond_length_angstrom": 1.625, "formation_energy_ev_per_atom": 0.188, "pressure_gpa": 27.161, "bulk_modulus_gpa": 329.279, "shear_modulus_gpa": 246.707, "hse06_gap_between_levels_at_gamma_ev": 1.286, "failures": ["It gave no response to a field. Its ε∞ was very uneven or far too large, as a level in the gap can make it, and is left out."], "structure_from_the_learned_potential": {"cubic_cell_side_angstrom": 8.578, "positions_angstrom": {"B": [[3.135, 0.567, 2.963], [3.009, 6.345, 8.224], [5.9, 4.602, 8.536], [6.182, 0.843, 7.884], [7.63, 5.261, 5.525], [4.253, 7.303, 4.131], [5.803, 0.655, 1.186], [5.485, 6.538, 2.069], [3.025, 4.435, 4.991], [2.465, 8.573, 8.411], [2.394, 6.218, 6.519], [6.846, 7.614, 5.88], [1.868, 2.163, 5.992], [6.267, 3.794, 1.544], [7.691, 5.701, 3.248], [0.877, 0.188, 8.238], [1.428, 3.936, 3.323], [4.585, 1.888, 1.344], [5.071, 8.321, 7.137], [0.804, 5.366, 3.907], [1.538, 1.882, 8.447], [7.679, 1.117, 6.746], [2.282, 2.603, 3.902], [0.068, 4.554, 2.149], [2.655, 8.376, 6.09], [5.254, 4.892, 4.034], [5.747, 0.848, 2.977], [0.191, 6.872, 4.197], [4.459, 2.36, 5.998], [1.86, 6.303, 1.113], [0.009, 2.616, 2.897], [2.241, 3.539, 1.673], [3.192, 8.262, 1.402], [3.479, 5.356, 2.642], [7.13, 8.308, 3.038], [1.987, 6.725, 3.837], [7.63, 0.855, 4.331], [6.875, 3.385, 7.115], [5.132, 3.393, 3.305], [7.356, 6.151, 1.5], [2.915, 5.069, 0.873], [5.804, 5.759, 7.102], [0.923, 0.641, 4.42], [3.852, 1.863, 7.468], [7.643, 2.5, 0.614], [6.744, 3.077, 4.563], [4.957, 4.065, 6.28], [2.209, 4.031, 7.381], [3.977, 7.639, 8.47], [1.504, 7.028, 8.06], [5.79, 1.254, 6.175], [4.567, 1.515, 4.539], [0.609, 8.524, 2.095], [0.704, 4.406, 5.364], [4.245, 6.418, 5.645], [6.04, 7.769, 8.562]], "C": [[4.775, 3.286, 1.887], [4.437, 0.199, 3.753], [8.182, 2.333, 4.387], [1.027, 1.496, 2.278], [8.569, 8.284, 3.621], [6.844, 4.741, 4.256], [5.964, 2.954, 5.944], [2.891, 7.163, 5.192], [0.236, 2.8, 8.195], [0.311, 0.155, 6.79], [3.666, 4.125, 1.761], [8.39, 5.212, 7.697], [6.24, 3.041, 8.558], [7.142, 4.918, 7.121], [5.193, 1.975, 8.472], [0.401, 2.888, 5.622], [8.311, 8.475, 0.749], [8.233, 7.405, 6.639], [2.037, 2.05, 1.337], [3.567, 0.255, 7.302], [3.389, 4.866, 7.979], [7.297, 0.945, 0.642], [4.735, 4.746, 7.615], [2.392, 5.152, 3.676], [4.969, 7.753, 1.152], [3.233, 2.713, 5.016], [3.26, 1.255, 1.604], [8.569, 6.615, 7.833], [7.656, 7.168, 0.369], [0.754, 4.245, 8.23], [5.473, 7.067, 6.315], [1.239, 4.725, 1.035], [8.196, 2.568, 6.879], [1.969, 7.463, 2.241]], "N": [[2.432, 2.499, 7.377], [7.983, 6.718, 5.428], [6.16, 5.286, 1.251], [7.698, 3.341, 1.93], [6.817, 6.93, 2.719], [6.876, 0.507, 5.503], [4.379, 4.983, 5.262], [1.417, 0.598, 5.821], [1.871, 1.26, 3.485], [4.597, 6.139, 3.177], [5.689, 2.16, 3.763], [1.994, 4.797, 6.066]]}}, "structure_relaxed_by_dft": {"cubic_cell_side_angstrom": 8.578, "positions_angstrom": {"B": [[3.204, 0.741, 2.969], [2.996, 6.339, 8.336], [5.577, 4.219, 0.355], [6.214, 0.755, 7.764], [7.73, 5.256, 5.464], [4.153, 7.382, 4.11], [5.815, 0.66, 1.164], [5.502, 6.594, 2.082], [3.053, 4.415, 4.994], [2.492, 0.02, 8.462], [2.381, 6.189, 6.573], [6.844, 7.572, 5.856], [1.887, 2.118, 5.997], [6.283, 4.011, 1.996], [7.708, 5.747, 3.235], [0.909, 0.159, 8.244], [1.359, 3.978, 3.438], [4.57, 1.916, 1.16], [5.09, 8.221, 7.17], [0.778, 5.408, 3.884], [1.538, 1.889, 8.439], [7.649, 1.073, 6.765], [2.207, 2.638, 3.964], [0.079, 4.57, 2.156], [2.688, 8.344, 6.134], [5.308, 4.968, 3.999], [5.722, 0.909, 2.957], [0.243, 6.946, 4.196], [4.474, 2.346, 6.005], [1.829, 6.281, 1.112], [8.531, 2.598, 2.869], [2.221, 3.535, 1.728], [3.107, 8.293, 1.451], [3.525, 5.354, 2.746], [7.16, 8.346, 2.988], [1.986, 6.733, 3.909], [7.566, 0.879, 4.265], [6.811, 3.386, 7.028], [4.957, 3.572, 3.042], [7.386, 6.14, 1.5], [2.92, 5.029, 0.929], [5.879, 5.647, 7.166], [0.986, 0.592, 4.411], [3.879, 1.806, 7.462], [7.604, 2.506, 0.59], [6.655, 3.14, 4.465], [4.962, 3.998, 6.333], [2.189, 4.029, 7.383], [3.91, 7.65, 8.568], [1.505, 7.011, 8.033], [5.815, 1.27, 6.086], [4.472, 1.628, 4.481], [0.633, 8.549, 2.106], [0.758, 4.349, 5.277], [4.296, 6.355, 5.688], [6.167, 7.771, 0.006]], "C": [[4.823, 3.383, 1.495], [4.44, 0.248, 3.77], [8.081, 2.356, 4.339], [1.01, 1.518, 2.28], [8.566, 8.333, 3.608], [6.857, 4.785, 4.239], [5.964, 2.922, 5.846], [2.954, 7.137, 5.245], [0.233, 2.782, 8.189], [0.325, 0.154, 6.794], [3.656, 4.047, 1.973], [8.386, 5.178, 7.708], [6.334, 2.963, 8.386], [7.251, 4.859, 6.975], [5.299, 1.882, 8.377], [0.305, 2.879, 5.568], [8.347, 8.455, 0.756], [8.231, 7.413, 6.646], [2.012, 2.089, 1.324], [3.587, 0.208, 7.329], [3.366, 4.847, 8.012], [7.334, 0.923, 0.714], [4.761, 4.675, 7.723], [2.416, 5.184, 3.702], [5.034, 7.768, 1.109], [3.228, 2.71, 5.026], [3.273, 1.314, 1.597], [8.578, 6.596, 7.842], [7.676, 7.14, 0.363], [0.755, 4.226, 8.247], [5.501, 6.955, 6.387], [1.237, 4.716, 1.048], [8.266, 2.496, 6.83], [1.944, 7.446, 2.232]], "N": [[2.438, 2.479, 7.37], [8.026, 6.742, 5.417], [6.151, 5.311, 1.332], [7.649, 3.351, 1.927], [6.843, 6.972, 2.706], [6.826, 0.453, 5.412], [4.431, 4.937, 5.284], [1.454, 0.587, 5.82], [1.862, 1.303, 3.494], [4.599, 6.238, 3.213], [5.517, 2.31, 3.618], [1.998, 4.774, 6.059]]}}, "run_times": ["melt and quenches on learned NEPs in LAMMPS, and an anneal on PET-MAD-S 1.6, 6 runs (98 to 102 atoms): 6,152 to 7,848 s each on 4 vCPUs (AMD EPYC).", "r²SCAN+rVV10 relaxation in VASP, 6 runs (98 to 102 atoms): 360 to 1,464 s each on 16 vCPUs (AMD EPYC, Intel Xeon).", "r²SCAN response to a field in VASP, 4 runs (98 to 102 atoms): 312 to 875 s each on 16 vCPUs (AMD EPYC, Intel Xeon).", "r²SCAN+rVV10 force constants in VASP, 3 runs (98 to 102 atoms): 345 to 919 s each on 16 vCPUs (Intel Xeon).", "r²SCAN+rVV10 elastic constants in VASP, 6 runs (98 to 102 atoms): 492 to 1,075 s each on 16 vCPUs (AMD EPYC, Intel Xeon).", "HSE06 levels in VASP, 4 runs (98 to 102 atoms): 47 to 68 s each on 16 vCPUs (AMD EPYC).", "r²SCAN optical spectrum in VASP, 4 runs (98 to 102 atoms): 104 to 230 s each on 16 vCPUs (AMD EPYC, Intel Xeon).", "r²SCAN+rVV10 force constants in VASP, with no result: 274 s on 16 vCPUs (Intel Xeon)."]}